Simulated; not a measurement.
{"formula": "YBO3", "space_group": "C2/c", "property": "dielectric response", "method": {"name": "r²SCAN perturbation theory, at 0 K", "program": "dft", "known_error": "In our tests against measurements, in r²SCAN, electronic permittivities of main-group and closed-shell compounds were typically 4% too high (65 crystals), and static ones under 20 were 4% off (85, mostly measured at room temperature)."}, "notes": ["The indices and the reflectance, at normal incidence, hold well below the gap and above the vibrations, and the polarisability is by Clausius and Mossotti's relation. A single permittivity is a mean over directions, and the single index and the reflectance follow from the mean electronic permittivity. The principal indices are listed lowest first, and the birefringence is their spread.", "Tensors have x along a and y in the plane of a and b, and a Born tensor is that of the atom at its site's listed position, with a row for each direction of the field. An element's sites are numbered in the structure's order.", "The listed frequencies are harmonic, at Γ and transverse, with each degenerate set given once. Stability away from Γ wasn't calculated.", "The remaining notes are on the crystal's structure and ground state.", "The gap in r²SCAN is typically 20 to 30% too narrow, by our tests."], "structure": {"cell": {"a": 11.325, "b": 6.55, "c": 9.562, "beta": 112.83}, "sites": [["Y", "4c", 0.25, 0.25, 0], ["Y", "8f", 0.0856, 0.2438, 0.4993], ["B", "4e", 0, 0.8235, 0.25], ["B", "8f", 0.1197, 0.4626, 0.2468], ["O", "4e", 0, 0.3662, 0.25], ["O", "8f", 0.0482, 0.0667, 0.8915], ["O", "8f", 0.1078, 0.309, 0.748], ["O", "8f", 0.1256, 0.4083, 0.1029], ["O", "8f", 0.2222, 0.4075, 0.388]], "relaxed_in": "r²SCAN", "starting_structure": "a calculated one from the Open Quantum Materials Database"}, "values": {"static_permittivity": 11.5, "electronic_permittivity": 3.35, "ionic_permittivity": 8.13, "refractive_index": 1.83, "principal_refractive_indices": [1.824, 1.824, 1.84], "birefringence": 0.016, "reflectance_below_the_gap": 0.086, "electronic_polarisability_Å3_per_formula_unit": 5.71, "static_permittivity_tensor": [[12.4, 0, 0.14], [0, 12.5, 0], [0.14, 0, 9.48]], "electronic_permittivity_tensor": [[3.33, 0, 0.01], [0, 3.33, 0], [0.01, 0, 3.38]], "born_charges_e": [{"site": "Y1", "mean": 3.83, "tensor": [[4.08, -0.32, 0.25], [-0.32, 3.68, -0.13], [0.18, -0.1, 3.72]]}, {"site": "Y2", "mean": 3.77, "tensor": [[3.71, -0.15, -0.07], [-0.15, 3.89, -0.05], [-0.06, -0.04, 3.71]]}, {"site": "B1", "mean": 2.47, "tensor": [[2.2, 0, 0.01], [0, 2.28, 0], [0, 0, 2.93]]}, {"site": "B2", "mean": 2.49, "tensor": [[2.27, -0.03, -0.01], [-0.04, 2.23, 0], [-0.01, 0, 2.96]]}, {"site": "O1", "mean": -2.02, "tensor": [[-2.54, 0, 0.01], [0, -1.33, 0], [0, 0, -2.18]]}, {"site": "O2", "mean": -2.12, "tensor": [[-1.8, 0.02, -0.02], [-0.02, -2.34, 0.57], [-0.02, 0.62, -2.21]]}, {"site": "O3", "mean": -2.03, "tensor": [[-1.65, -0.53, 0], [-0.53, -2.24, 0.01], [0.01, 0, -2.2]]}, {"site": "O4", "mean": -2.13, "tensor": [[-2.21, 0.25, 0.48], [0.24, -1.93, -0.28], [0.53, -0.31, -2.26]]}, {"site": "O5", "mean": -2.12, "tensor": [[-2.2, 0.25, -0.51], [0.22, -1.92, 0.29], [-0.55, 0.32, -2.23]]}], "infrared_active_frequencies_cm-1": [116, 119, 147, 167, 175, 178, 195, 198, 206, 239, 239, 245, 252, 254, 267, 268, 290, 344, 381, 389, 396, 400, 420, 428, 479, 488, 564, 571, 612, 651, 678, 685, 707, 720, 780, 834, 846, 906, 909, 985, 1001, 1008, 1019, 1037, 1052], "permittivity_that_each_adds": [0.0, 0.0, 0.03, 0.03, 0.79, 0.34, 0.56, 0.12, 0.01, 0.42, 1.47, 1.2, 0.01, 0.48, 0.0, 0.1, 0.09, 1.08, 0.03, 0.0, 0.06, 0.04, 0.0, 0.02, 0.0, 0.0, 0.0, 0.0, 0.0, 0.0, 0.0, 0.0, 0.01, 0.0, 0.0, 0.38, 0.36, 0.03, 0.04, 0.02, 0.0, 0.37, 0.0, 0.0, 0.02], "other_optical_frequencies_cm-1": [152, 174, 180, 187, 203, 206, 207, 259, 260, 268, 269, 296, 298, 303, 375, 383, 396, 413, 414, 424, 431, 504, 512, 565, 570, 619, 662, 684, 684, 714, 724, 780, 840, 846, 908, 909, 989, 1001, 1012, 1045, 1047, 1204], "highest_polar_longitudinal_frequency_cm-1": 1199}, "ground_state": {"method": "r²SCAN", "program": "dft", "energy_above_hull_meV_per_atom": 0, "magnetic_order": "none"}, "notes_on_the_results": {"notes": ["Of the 8.13 that the ions add to the mean permittivity, 1.47 comes from the vibration at 239 cm⁻¹ (kinetic energy 51% O and 44% Y), 1.20 from that at 245 cm⁻¹ (49% O and 46% Y) and 1.08 from that at 344 cm⁻¹ (66% O and 28% Y). The lowest vibration that adds 0.1 or more is at 175 cm⁻¹ (81% Y and 15% O), and adds 0.79. The polar vibrations' mean frequency, weighted by what each adds and taken over inverse squares, is 250 cm⁻¹.", "The lowest optical vibration's kinetic energy is 93% Y, and the highest one's 71% B and 29% O.", "The structure's symmetry forbids piezoelectricity."]}, "run_times": {"this_property": ["r²SCAN DFPT Γ-point phonons, permittivity and Born charges with their ground state (30 atoms, 30 k-points, further k-points of its own for the field's response): 93 s on 16 vCPUs (Intel Xeon)."]}}